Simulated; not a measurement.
{"formula": "Zr3ON", "space_group": "R-3", "property": "surface energy and work function", "of": {"face": "(1 0 -1 0)", "termination": "half a plane of Zr3ON, with Zr3ON at 1.62 Å beneath it as cut"}, "method": {"name": "r²SCAN on a slab", "program": "dft", "known_error": "In our r²SCAN tests, work functions were 0.2 eV too low on average and up to 0.7 (37 faces of 16 crystals), and five elements' mean surface energies within 21% of measurement; compounds' are untested."}, "notes": ["The surface stress is rough: in our test on one face of a metal, it went from 0.8 to 1.9 N/m with the mesh and the thickness.", "The cut leaves half of one plane on each side, and a face that ends in a whole plane can have very different values.", "The slab is bare and stoichiometric. A learned potential (PET-OMat) chose its cut and starting positions, from which r²SCAN relaxed it. A reconstruction may have been missed, and no other thickness was tried."], "structure": {"cell": {"a": 5.642, "c": 15.699}, "sites": [["Zr", "18f", 0.0034, 0.3406, 0.4183], ["O", "6c", 0, 0, 0.3386], ["N", "6c", 0, 0, 0.1629]], "relaxed_in": "r²SCAN", "starting_structure": "a calculated one from the Alexandria database", "slab": {"atoms": 70, "thickness_A": 11.4, "surface_cell": {"a": 5.64, "b": 15.7, "gamma": 90.0}}}, "values": {"surface_energy_J_per_m2": 2.02, "work_function_eV": 3.06, "tensile_surface_stress_averaged_over_directions_N_per_m": 0.6, "outer_atoms_move_out_from_slab_middle_A": {"Zr": -0.13, "N": -0.13, "O": -0.11}}, "ground_state": {"method": "r²SCAN", "program": "dft", "energy_above_hull_meV_per_atom": 38, "magnetic_order": "none"}, "notes_on_the_results": {"notes": ["The cut breaks 42.9 Zr–Zr (3.14 to 3.31 Å), 11.3 Zr–O (2.28 to 2.33 Å) and 6.8 Zr–N (2.24 to 2.29 Å) bonds per nm², for the two new faces together.", "Another cut of this face gives 2.07 J/m²."]}, "run_times": {"this_property": ["The learned potential PET-OMat, first guess at the structure, which DFT may not use (10 atoms): 12 s on 4 vCPUs (Intel Xeon).", "The learned potential PET-OMat, screening and relaxations of candidate slabs, 3 runs (at most 112 atoms): from 32 s (1 face) to 3.4 min (14 faces) on 16 vCPUs, summing to 4.6 min.", "r²SCAN relaxation in a fixed cell (30 atoms, 49 k-points, cell with vacuum, 5 steps): 2.0 min on 4 vCPUs (Intel Xeon Platinum 8124M).", "r²SCAN relaxation in a fixed cell, 3 runs (cell with vacuum): from 77 s (30 atoms, 42 k-points, 6 steps) to 2.6 min (70 atoms, 21 k-points, 6 steps) on 16 vCPUs, summing to 5.4 min.", "r²SCAN single point, 2 runs: 97 s (10 atoms, 1,260 k-points) and 1.8 min (30 atoms, 100 k-points, cell with vacuum) on 4 vCPUs (Intel Xeon).", "r²SCAN single point, 5 runs: from 26 s (10 atoms, 1,600 k-points) to 2.9 min (70 atoms, 40 k-points, cell with vacuum) on 16 vCPUs, summing to 6.4 min.", "Together these used 4.7 vCPU-hours.", "These runs were for 4 cuts of its faces together."]}}